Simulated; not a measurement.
{"formula": "CoGe", "space_group": "C2/m", "property": "surface energy and work function", "of": {"face": "(5 1 0)", "termination": "Ge, with Ge at 0.14 Å and 4 Co at 0.30 Å beneath it as cut"}, "method": {"name": "r²SCAN on a slab", "program": "dft", "known_error": "In our r²SCAN tests, work functions were 0.2 eV too low on average and up to 0.7 (37 faces of 16 crystals), and five elements' mean surface energies within 21% of measurement; compounds' are untested."}, "notes": ["The slab has no spin, so any moment that Co would take up at the face is left out.", "The surface stress is rough: in our test on one face of a metal, it went from 0.8 to 1.9 N/m with the mesh and the thickness.", "The cut breaks 22.6 Co–Ge (2.35 to 2.50 Å), 9.4 Co–Co (2.55 to 2.69 Å) and 1.9 Ge–Ge (2.84 Å) bonds per nm², for the two new faces together.", "The slab is bare and stoichiometric. A learned potential (PET-OMat) chose its cut and starting positions, from which r²SCAN relaxed it. A reconstruction may have been missed, and no other thickness was tried.", "The remaining notes are on the crystal's structure and ground state.", "r²SCAN puts the magnetic metals Cr, Fe and Co too low in energy beside many of their compounds, so one that has been made can seem unstable, most of all where that element is among its competing phases."], "caution": "The crystal's structure or ground state is in some doubt; see the notes after the results.", "values": {"surface_energy_J_per_m2": 1.7, "work_function_eV": 4.8, "tensile_surface_stress_averaged_over_directions_N_per_m": 1.9, "outer_atoms_move_out_from_slab_middle_A": {"Ge": -0.09}}, "structure": {"cell": {"a": 11.621, "b": 3.712, "c": 4.874, "beta": 99.38}, "sites": [["Co", "2a", 0, 0, 0], ["Co", "2c", 0, 0, 0.5], ["Co", "4i", 0.1954, 0, 0.3252], ["Ge", "4i", 0.1837, 0, 0.818], ["Ge", "4i", 0.4307, 0, 0.7194]], "relaxed_in": "r²SCAN", "starting_structure": "a calculated one from the Materials Project", "slab": {"atoms": 48, "thickness_A": 11.7, "surface_cell": {"a": 4.87, "b": 10.95, "gamma": 95.0}}}, "ground_state": {"method": "r²SCAN", "program": "dft", "energy_above_hull_meV_per_atom": 58, "magnetic_order": "none"}, "notes_on_the_results": {"notes": ["The remaining notes are on the crystal's structure and ground state.", "The crystal lies 58 meV per atom above another structure of this formula, one built by analogy with a form of NiGe, in space group Pnma."]}, "run_times": {"this_property": ["The learned potential PET-OMat, first guess at the structure, which DFT may not use (8 atoms): 8 s on 4 vCPUs (Intel Xeon).", "The learned potential PET-OMat, screening and relaxations of candidate slabs, 4 runs (at most 112 atoms): from 35 s (1 face) to 7.4 min (17 faces) on 16 vCPUs (AMD EPYC), summing to 10 min.", "r²SCAN relaxation in a fixed cell, 3 runs (48 atoms, cell with vacuum): from 5.5 min (30 k-points, 4 steps) to 18 min (32 k-points, 7 steps) on 16 vCPUs, summing to 32 min.", "r²SCAN single point, 6 runs: from 39 s (8 atoms, 1,960 k-points) to 3.7 min (48 atoms, 60 k-points, cell with vacuum) on 16 vCPUs (AMD EPYC), summing to 12 min.", "Together these used 15 vCPU-hours.", "These runs were for 3 cuts of its faces together."]}}